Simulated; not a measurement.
{"formula": "Y2AuGa", "space_group": "P4/mmm", "property": "Bader charges", "method": {"name": "r²SCAN, with Bader's analysis of the density", "program": "our DFT code", "known_error": "In our tests on over 100 crystals, our DFT code's and VASP's mean charges of an element differed by 0.01 e in the median, and by about 0.3 e at most, in perchlorates, where our DFT code's match a calculation with all the electrons."}, "notes": ["A Bader charge is not an oxidation state: in a salt it's usually smaller, and in an alloy it also counts how the atoms share the space.", "Our own script averages the atoms' charges, and gives any maximum of the density on a bond between two like atoms of a non-metal or metalloid to those atoms.", "Electrons between the atoms, as in an electride, count as an atom's unless the density has a maximum there.", "The values leave out spin–orbit coupling."], "structure": {"cell": {"a": 3.545, "c": 7.324}, "sites": [["Y", "2g", 0, 0, 0.2485], ["Au", "1c", 0.5, 0.5, 0], ["Ga", "1d", 0.5, 0.5, 0.5]], "relaxed_in": "r²SCAN", "starting_structure": "a calculated one from the Alexandria database"}, "values": {"mean_charges_e": {"Y": 1.62, "Au": -1.72, "Ga": -1.52}, "mean_basin_volumes_Å3": {"Y": 16.4, "Au": 30.3, "Ga": 28.9}}, "ground_state": {"method": "r²SCAN", "program": "our DFT code", "energy_above_hull_meV_per_atom": 76, "magnetic_order": "none"}, "run_times": {"this_property": ["Our DFT code, r²SCAN single point with Bader charges (4 atoms, 2,366 k-points): 16 s on 4 vCPUs (Intel Xeon)."]}}